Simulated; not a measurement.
{"formula": "NaNbO3", "space_group": "Cmcm", "property": "spin–orbit splittings at the band edges", "method": {"name": "r²SCAN with spin–orbit coupling", "program": "dft", "known_error": "In our tests on 11 semiconductors with no atom heavier than tellurium, r²SCAN's split-off energies were typically 5% under the measured ones (in Carrier and Wei, arXiv:cond-mat/0403409), while its gaps are usually too narrow, and its spin splittings have had only one test against measurement (Sakano et al., arXiv:1205.3005)."}, "notes": ["The bands, and so the gap, were made self-consistent with spin–orbit coupling, with no atom moved.", "The crystal has an inversion, which with time reversal keeps every level twofold, so no band's spins are split.", "Coordinates of k are in the reciprocal axes of the conventional cell.", "The remaining notes are on the crystal's structure and ground state.", "A real form can lie above another if it is made at high pressure or temperature. DFT can also misrank two forms, as r²SCAN puts rutile above anatase, and hcp Co above bcc.", "The gap in r²SCAN is typically 20 to 30% too narrow, by our tests."], "values": {"r²SCAN_gap_without_the_coupling_eV": 2.24, "r²SCAN_gap_with_the_coupling_eV": 2.22, "valence_top_at": "near k = (0.33, 0, 0)", "conduction_bottom_at": "Γ", "valence_spin_splitting_meV": 0, "valence_spin_splitting_coefficient_α_eV_Å": 0, "conduction_spin_splitting_meV": 0, "conduction_spin_splitting_coefficient_α_eV_Å": 0}, "measured": ["Measured on NaNbO3 (orthorhombic perovskite, Pbcm): band gap 3.45 eV.", "Measured on NaNbO3 (Pbcm): band gap 3.78 eV (295 K, spectroscopic ellipsometry).", "Measured on NaNbO3 (perovskite, Pbcm): band gap 3.3 eV."], "structure": {"cell": {"a": 7.72, "b": 7.809, "c": 7.819}, "sites": [["Na", "4c", 0, 0.0037, 0.25], ["Na", "4c", 0, 0.5119, 0.25], ["Nb", "8d", 0.25, 0.25, 0], ["O", "8e", 0.2055, 0, 0], ["O", "8f", 0, 0.2924, 0.0405], ["O", "8g", 0.2085, 0.7433, 0.25]], "relaxed_in": "r²SCAN", "starting_structure": "a calculated one from the Materials Project"}, "ground_state": {"method": "r²SCAN", "program": "dft", "energy_above_hull_meV_per_atom": 9, "magnetic_order": "none"}, "notes_on_the_results": {"notes": ["Without the coupling, neither edge is a threefold level that lies clear of the other bands, so no split-off energy is given.", "The remaining notes are on the crystal's structure and ground state.", "The crystal lies 9 meV per atom above another structure of this formula, a measured one (COD 9013407) in space group R3c."]}, "run_times": {"this_property": ["r²SCAN+SOC single point with band energies (20 atoms, 36 k-points, with a search for the band edges over many further k-points): 10 s on 16 vCPUs (AMD EPYC)."]}}